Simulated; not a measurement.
{"formula": "CaTiO3", "space_group": "Pnma", "property": "effective masses", "method": {"name": "r²SCAN without spin–orbit coupling or phonons, as the bare bands' conductivity masses, averaged over each edge's carriers at 300 K", "program": "The DFT code and BoltzTraP2 26.3.1"}, "notes": ["A carrier's mass is the harmonic mean over directions.", "The distance to the next band is the least at one k-point, among the states within 0.1 eV of the edge.", "The remaining notes are on the crystal's structure and ground state.", "The gap in r²SCAN is typically 20 to 30% too narrow, by our tests."], "caution": "Some of these results are doubtful; see the notes after them.", "structure": {"cell": {"a": 5.451, "b": 7.624, "c": 5.362}, "sites": [["Ca", "4c", 0.0419, 0.25, 0.4912], ["Ti", "4a", 0, 0, 0], ["O", "4c", 0.481, 0.25, 0.5768], ["O", "8d", 0.21, 0.5403, 0.7094]], "relaxed_in": "r²SCAN", "starting_structure": "a measured one from the Crystallography Open Database"}, "values": {"electron_mass_mₑ": 0.92, "electron_masses_by_direction_mₑ": {"along b": 0.75, "along a": 1.0, "along c": 1.1}, "electron_density_of_states_mass_mₑ": 1.7, "effective_density_of_conduction_states_at_300_K_per_cm3": 5.5e+19, "conduction_bottom_at": "Γ", "distance_to_the_next_conduction_band_eV": 0.0, "hole_mass_mₑ": 3.3, "hole_masses_by_direction_mₑ": {"along c": 2.8, "along a": 3.4, "along b": 3.7}, "hole_density_of_states_mass_mₑ": 7.7, "effective_density_of_valence_states_at_300_K_per_cm3": 5.3e+20, "valence_top_at": "Γ", "distance_to_the_next_valence_band_eV": 0.0}, "ground_state": {"method": "r²SCAN", "program": "dft", "energy_above_hull_meV_per_atom": 0, "magnetic_order": "none"}, "notes_on_the_results": {"on_the_method": {"known_error": "We have no test on bands as narrow as its holes', whose masses depend strongly on the functional, and whose real carriers often hop as small polarons, while in our tests the electrons' masses of 12 semiconductors were 8% off HSE06's."}}, "run_times": {"this_property": ["r²SCAN single point with band energies, 6 runs (20 atoms, 36 k-points): from 7 s (bands at 54 k-points) to 24 s (bands at 320 k-points) on 16 vCPUs (Intel Xeon), summing to 1.8 min.", "BoltzTraP2, band interpolation and Boltzmann transport (20 atoms, 14 bands, 712 irreducible k-points): 27 s on 4 vCPUs (AMD EPYC).", "Together these used 30 vCPU-minutes."]}}